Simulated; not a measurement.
{"material": "anatase TiO₂ with 3 Sc for Ti and 1 interstitial Sc in 12 formula units, in the lowest arrangement found, stress-free", "wanted": "its permittivity, soft modes and gap, as a capacitor's dielectric", "series": ["anatase TiO₂ with 3 M for Ti and 1 interstitial M in 12 formula units, in the lowest arrangement found, stress-free: M changes", "anatase TiO₂ with n times 3 Sc for Ti and 1 interstitial Sc, in the lowest arrangement found, stress-free: the share changes"], "method": "Plane-wave PAW DFT in VASP 6.6.1 (a patched build, r10), at 0 K and without spin, in a neutral periodic cell, Ti₉Sc₄O₂₄. It has a cutoff of 600 eV, mostly the GW potentials, a correction for Pulay stress, and 16 k-points, moved a quarter of a step off Γ. The learned potential PET-MAD relaxed all 120 distinct arrangements of the added and missing atoms. It then searched for distortions from 222 shaken starts, and PBEsol relaxed its lowest 6 minima and went on from the lowest. The arrangements had two searches, of which the second and longer favoured symmetric ones, and replaced the first only if PBEsol put it 3 meV per formula unit lower. Each functional relaxed the atoms and the lattice itself, and went on downhill wherever a vibration at Γ was unstable, alone or with a strain, whose stiffness was taken from the learned potential. So only distortions with this cell's period were tried. Force constants are by central differences: along all 108 directions in PBEsol, and along the soft and polar ones (22 in r²SCAN+rVV10 and 34 in the LDA) in the others, with PBEsol's between the rest. Optical permittivities and Born charges are by perturbation theory, which VASP doesn't have for meta-GGAs. So each permittivity that is labelled r²SCAN+rVV10 has that functional's structure and forces, but PBEsol's optical part and Born charges on that structure. For fields of 1 MV/cm, the atoms are relaxed at fixed strain under the field's forces on their zero-field Born charges, with the symmetry that the field leaves. Gaps are on a finer mesh through Γ. A hybrid's is for the r²SCAN+rVV10 structure, as PBEsol's gap there plus the hybrid's change from it on a coarse mesh. The dielectric-dependent hybrid is PBE0 with its share of exact exchange set to 1 over PBEsol's mean optical permittivity there.", "definitions": "Permittivities are relative and at fixed strain, for one domain with classical ions at 0 K, and have no part from moving walls, hopping defects or carriers. a, b and c are the conventional axes of the ideal anatase structure, as this cell deforms them. Where it shears them, values along a, b and c are along the three perpendicular directions that lie nearest to them. A mean is a third of the trace. A numerical range is for every force constant being 0.1 eV/Å² stiffer or softer, and a permittivity is given as over a value where a direction that carries a dipole is too flat to resolve. The permittivity between two fields is the change in electric displacement over the change in field, each applied to the relaxed cell. An axis's soft mode is the lowest transverse vibration that gives at least a tenth of the ions' permittivity along it, or else the one that gives most. Where several give about a tenth, a slight change in the forces can change which that is. A negative frequency is an imaginary one. A polar distortion is one that allows a polarisation which the ions on their ideal sites wouldn't, and may be only a dopant's off-centring. Shifts are from the nearest ideal sites, less the anions' mean shift. Their polarisation has no part from the electrons, and includes that of the atoms that move around a dopant or vacancy, which isn't ferroelectricity. Space groups hold within 0.012 Å, and coordinations are Hoppe's effective ones. A cell's framework is the bonds of the cations on Ti's sites, up to 1.3 times each one's mean length. The cell counts as its phase while it keeps most of the ideal framework's bonds, gains few others, and keeps roughly its shape, so it may be tilted, distorted, or rebuilt around a dopant.", "known_errors": ["Against measurements, where the first method is judged by marks that were set beforehand. In these checks alone, a cell with any polar distortion counts as having a 1/ε of 0, since none of the measured crystals is ferroelectric.", "1/ε of rutile, anatase, SnO₂ and GeO₂ at room temperature, in r²SCAN+rVV10, PBEsol and the LDA: 7 values are off by a mean 27%, 31% and 21%, or with signs −23%, −31% and −19% (mark 20%). That misses.", "1/ε of rutile, titanates and BaZrO₃ under 50 K, in r²SCAN+rVV10, PBEsol and the LDA: 6 values are off by a mean 32%, 49% and 31%, or with signs −27%, −49% and −2.7% (mark 20%). That misses.", "1/ε between undoped oxides or their axes, in r²SCAN+rVV10, PBEsol and the LDA: 20 changes are off by 23%, 24% and 26% of their mean size (mark 50%); the sign is right in 20, 20 and 20 of 20 (mark 80%). That passes. Scored again afterwards, with each polar cell's own permittivity: 20 changes are off by 24%, 26% and 26% of their mean size; the sign is right in 20, 19 and 20 of 20.", "1/ε with doping or alloying, in rutile, perovskites and MgO, where Al in rutile has only a sign, in r²SCAN+rVV10, PBEsol and the LDA: 7 changes are off by 132%, 122% and 136% of their mean size (mark 50%); the sign is right in 8, 5 and 7 of 10 (mark 80%). That misses. Scored again afterwards, with each polar cell's own permittivity: 7 changes are off by 62%, 72% and 63% of their mean size; the sign is right in 8, 6 and 7 of 10.", "SrTiO₃'s permittivity between ±1 MV/cm at room temperature, from a fit that is probably extrapolated, and which of two directions in rutile a field lowers more, in r²SCAN+rVV10, PBEsol and the LDA: 1 value is off by 39%, 54% and 17%, or with signs 39%, 54% and 17% (mark 30%); the sign is right in 1, 1 and 1 of 1 (mark 100%). That misses.", "Undoped oxides' soft modes at room temperature, in r²SCAN+rVV10, PBEsol and the LDA: 11 values are off by a mean 17%, 27% and 15%, or with signs −14%, −27% and −9% (mark 15%). That misses.", "Undoped oxides' lattice constants at room temperature, in r²SCAN+rVV10, PBEsol and the LDA: 12 values are off by a mean 0.2%, 0.3% and 1.2%, or with signs −0.2%, −0.3% and −1.2% (mark 0.5%). That passes.", "Undoped oxides' optical permittivity, which for the first method is PBEsol's on its structure, in r²SCAN+rVV10, PBEsol and the LDA: 7 values are off by a mean 15%, 16% and 15%, or with signs 15%, 16% and 15% (mark 10%). That misses.", "Undoped oxides' gaps, mostly optical ones, in HSE06, the dielectric-dependent hybrid, r²SCAN+rVV10, PBEsol and the LDA: 18 values are off by a mean 8%, 6%, 29%, 42% and 40%, or with signs −2.6%, 3.0%, −29%, −42% and −40% (mark 10%); 11 changes are off by 38%, 20%, 38%, 48% and 43% of their mean size (mark 50%); the sign is right in 10, 11, 10, 9 and 10 of 11 (mark 80%). That passes.", "A ferroelectric cell's permittivity is that of one frozen domain. So a dopant or strain that makes it more polar can lower it here, and yet raise it at room temperature, by bringing the Curie point nearer. No such permittivity has a check against measurements.", "A finer k-mesh moved a soft mode's force constant by up to 0.1 eV/Å² in rutile, anatase and SrTiO₃, which is about 3% of a permittivity of 100, and 30% of one of 1,000. Equivalent axes can differ by as much. Four cases were repeated whole on finer meshes, which moved their gaps by under 1%.", "In the first 63 repeats in Quantum ESPRESSO, with other potentials, PBEsol's 1/ε differed by a median 3%. Soft crystals differed more: KTaO₃'s permittivity was about 330 here and 2,500 there, and BaO's 109 and 75.", "A doped cell is one arrangement, and not an average over them. So the arrangement, and the cell's shape, can decide the sign of a change, and of a trend with the share.", "The learned potential slightly favours polar forms. Of the first 135 cells that were searched again from another seed, two ended lower, by 1 and 4 meV per formula unit. "], "doubts": ["Some of these results are doubtful; see the notes after them."], "principal_static_permittivities": {"r²SCAN+rVV10": [19.2, 34.3, 76.3], "PBEsol": [19.8, 35.1, 60.7]}, "optical_permittivity_along_a_b_c": {"PBEsol on the r²SCAN+rVV10 structure": [5.84, 5.59, 5.43], "PBEsol": [5.82, 5.57, 5.41]}, "along b (the most polarisable axis in PBEsol)": {"static_permittivity's_numerical_range": {"r²SCAN+rVV10": [69.2, 86.4], "PBEsol": [57.4, 64.7]}, "permittivity_between_fields_of_±1_MV_per_cm": {"r²SCAN+rVV10": 95.7, "PBEsol": 108}, "polarisation_gained_in_each_field_uC_per_cm2": {"r²SCAN+rVV10": [11.94, 4.82], "PBEsol": [14.3, 4.56]}, "energy_stored_in_each_field_J_per_cm3": {"r²SCAN+rVV10": [2.78, 2.2], "PBEsol": [3.35, 2.19]}}, "its_share_of_the_ions'_permittivity": {"r²SCAN+rVV10": [0.13, 0.43, 0.11], "PBEsol": [0.18, 0.36, 0.12]}, "the_cell's_lowest_and_highest_optical_vibration_per_cm": {"PBEsol": [88, 830]}, "gap_eV": {"r²SCAN+rVV10": 2.88, "PBEsol": 2.51, "HSE06": 4.09, "dielectric-dependent hybrid": 4.15}, "dielectric-dependent_hybrid's_share_of_exact_exchange": 0.178, "space_group": {"r²SCAN+rVV10": "P1, with a polar distortion", "PBEsol": "P1, with a polar distortion", "LDA": "P1, with a polar distortion"}, "a_b_c_A": {"r²SCAN+rVV10": [3.86, 3.954, 9.563], "PBEsol": [3.853, 3.95, 9.581]}, "angles_deg": {"r²SCAN+rVV10": [90.1, 90.3, 90.0], "PBEsol": [90.2, 90.3, 90.0]}, "volume_per_formula_unit_A3": {"r²SCAN+rVV10": 36.49, "PBEsol": 36.46}, "polarisation_of_the_ions'_shifts_by_formal_charges_uC_per_cm2": {"r²SCAN+rVV10": 5.8, "PBEsol": 6.6}, "what_explains_them_in_r²SCAN+rVV10": {"by_element": {"Ti": {"shortest_bond_A": 1.819, "coordination": 5.4, "largest_shift_A": 0.28}, "Sc": {"shortest_bond_A": 1.981, "coordination": 5.7, "largest_shift_A": 0.49}, "O": {"largest_shift_A": 0.29}}, "framework's_bonds": {"ideal": 72, "lost": 0, "new": 0}, "valence_edge": {"elements'_shares": {"O": 0.96}}, "conduction_edge": {"elements'_shares": {"Ti": 0.84, "O": 0.09, "Sc": 0.07}}}, "changes": {"from": "anatase TiO₂, stress-free", "the permittivity between fields of ±1 MV/cm along the most polarisable axis": {"r²SCAN+rVV10": 38.4, "PBEsol": 45.4, "methods_agree_on_the_sign": "yes"}, "the gap, in eV": {"r²SCAN+rVV10": 0.33, "PBEsol": 0.37, "HSE06": 0.4, "dielectric-dependent hybrid": 0.65, "methods_agree_on_the_sign": "yes"}}, "r²SCAN+rVV10_structure": {"cell_A": [[7.719, 0.001, -0.02], [1.918, 5.927, 4.771], [1.917, -5.935, 4.782]], "fractional_positions": {"Ti": "0.0165 0.3420 0.6613; 0.0158 0.9949 0.0111; 0.4898 0.3551 0.6581; 0.4890 0.9913 0.0212; 0.4972 0.6627 0.3292; 0.3610 0.4107 0.0763; 0.8711 0.0986 0.4017; 0.8609 0.4204 0.0928; 0.8716 0.7299 0.7752", "Sc": "0.9987 0.6759 0.3437; 0.3777 0.0802 0.4158; 0.3777 0.7510 0.7451; 0.7713 0.1156 0.7839", "O": "0.0888 0.1482 0.4636; 0.1086 0.4493 0.1162; 0.3957 0.5309 0.8717; 0.2656 0.3010 0.6403; 0.4952 0.1978 0.8637; 0.6125 0.1365 0.4595; 0.3957 0.2051 0.1956; 0.3984 0.8585 0.5236; 0.2852 0.6122 0.2794; 0.2659 0.9722 0.9674; 0.4837 0.5272 0.5252; 0.6150 0.4391 0.1068; 0.0880 0.8001 0.8097; 0.4845 0.8578 0.1927; 0.8958 0.5412 0.8874; 0.7651 0.3068 0.6366; 0.9704 0.2018 0.8675; 0.8981 0.2156 0.2069; 0.8856 0.9108 0.5652; 0.7654 0.6185 0.2880; 0.7654 0.9690 0.9755; 0.9788 0.5514 0.5622; 0.6140 0.7973 0.7992; 0.9805 0.8901 0.2140"}}, "notes_on_the_results": {"doubts": ["In the LDA a vibration that carries a dipole is so soft that the static permittivity along b (the most polarisable axis in PBEsol) is uncertain by more than 20%.", "The functionals differ more than twofold on the static permittivity along b (the most polarisable axis in PBEsol).", "In r²SCAN+rVV10 and PBEsol a field of 1 MV/cm seems to switch the cell to another polarisation or form, which may even lie slightly lower, so the permittivity between the fields includes that jump, and may not be reversible.", "In r²SCAN+rVV10, PBEsol and the LDA the cell is polar, so its permittivity may be a frozen ferroelectric's, and far from that at room temperature."]}, "run_times": ["a search with the learned potential PET-MAD (37 atoms): 198 s on 16 vCPUs (Intel Xeon).", "a search with the learned potential PET-MAD (37 atoms): 413 s on 32 vCPUs (AMD EPYC).", "PBEsol relaxation in VASP, 7 runs (37 atoms): 340 to 1,108 s each on 32 vCPUs (AMD EPYC, Intel Xeon).", "PBEsol forces on displaced atoms in VASP, 22 runs (37 atoms): 1,146 to 2,733 s each on 32 vCPUs (AMD EPYC, Intel Xeon).", "r²SCAN+rVV10 relaxation in VASP, 2 runs (37 atoms): 1,048 to 1,441 s each on 32 vCPUs (AMD EPYC, Intel Xeon).", "PBEsol permittivity and Born charges by perturbation theory in VASP, 2 runs (37 atoms): 2,272 to 2,502 s each on 32 vCPUs (AMD EPYC).", "r²SCAN+rVV10 forces on displaced atoms in VASP, 14 runs (37 atoms): 735 to 1,793 s each on 32 vCPUs (AMD EPYC, Intel Xeon).", "r²SCAN+rVV10 relaxation under constant forces in VASP, 6 runs (37 atoms): 1,057 to 3,915 s each on 32 vCPUs (AMD EPYC, Intel Xeon).", "r²SCAN+rVV10 levels on a fine mesh in VASP (37 atoms): 779 s on 32 vCPUs (AMD EPYC).", "PBEsol relaxation under constant forces in VASP, 3 runs (37 atoms): 619 to 1,280 s each on 32 vCPUs (AMD EPYC, Intel Xeon).", "PBEsol levels on a fine mesh in VASP, 2 runs (37 atoms): 428 to 640 s each on 32 vCPUs (AMD EPYC).", "LDA relaxation in VASP, 2 runs (37 atoms): 355 to 1,274 s each on 32 vCPUs (AMD EPYC, Intel Xeon).", "LDA forces on displaced atoms in VASP, 16 runs (37 atoms): 315 to 1,847 s each on 32 vCPUs (AMD EPYC, Intel Xeon).", "LDA permittivity and Born charges by perturbation theory in VASP (37 atoms): 3,703 s on 32 vCPUs (Intel Xeon).", "LDA relaxation under constant forces in VASP, 2 runs (37 atoms): 748 to 1,021 s each on 32 vCPUs (Intel Xeon).", "LDA levels on a fine mesh in VASP (37 atoms): 551 s on 32 vCPUs (AMD EPYC).", "HSE06 single point in VASP (37 atoms): 1,727 s on 32 vCPUs (Intel Xeon).", "dielectric-dependent hybrid single point in VASP (37 atoms): 1,049 s on 32 vCPUs (AMD EPYC)."]}